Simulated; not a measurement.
{"formula": "YScSe3", "space_group": "Imm2", "property": "spin–orbit splittings at the band edges", "method": {"name": "r²SCAN with spin–orbit coupling", "program": "dft", "known_error": "In our tests on 11 semiconductors with no atom heavier than tellurium, r²SCAN's split-off energies were typically 5% under the measured ones (in Carrier and Wei, arXiv:cond-mat/0403409), while its gaps are usually too narrow, and its spin splittings have had only one test against measurement (Sakano et al., arXiv:1205.3005)."}, "notes": ["The bands, and so the gap, were made self-consistent with spin–orbit coupling, with no atom moved.", "Coordinates of k are in the reciprocal axes of the conventional cell.", "The remaining notes are on the crystal's structure and ground state.", "The gap in r²SCAN+rVV10 is typically 20 to 30% too narrow, by our tests."], "structure": {"cell": {"a": 3.937, "b": 5.524, "c": 12.193}, "sites": [["Y", "2a", 0, 0, 0], ["Sc", "2a", 0, 0, 0.321], ["Se", "2b", 0, 0.5, 0.3341], ["Se", "2b", 0, 0.5, 0.6678], ["Se", "2b", 0, 0.5, 0.9724]], "relaxed_in": "r²SCAN+rVV10", "starting_structure": "a calculated one from the Alexandria database"}, "values": {"r²SCAN_gap_without_the_coupling_eV": 1.24, "r²SCAN_gap_with_the_coupling_eV": 1.14, "valence_top_at": "Γ", "conduction_bottom_at": "zone-boundary point k = (0, 0, 1)", "valence_split_off_energy_eV": 0.43, "valence_spin_splitting_meV": 0, "valence_spin_splitting_coefficient_α_eV_Å": 0.19, "conduction_spin_splitting_meV": 0, "conduction_spin_splitting_coefficient_α_eV_Å": "under 0.05"}, "ground_state": {"method": "r²SCAN+rVV10", "program": "dft", "energy_above_hull_meV_per_atom": 41, "magnetic_order": "none"}, "notes_on_the_results": {"notes": ["Without the coupling, the valence edge at Γ has three levels within 226 meV. With it, the second pair of levels there lies 140 meV lower than the first, and the third 524 meV lower. That fits one threefold level which the crystal field has split, with a split-off energy of 426 meV, though the levels' orbitals weren't examined.", "Without the coupling, the conduction edge isn't a threefold level that lies clear of the other bands, so it gets no split-off energy.", "Spins at the valence edge: the band's two branches lie within 1 meV of each other. Near Γ they part by 2αk, with a linear coefficient α of 0.19 eV Å along [1 0 0] and next to nothing across it. The spins keep mostly to one axis, along [0 1 0]. Their component along it makes up 99% of their squared length, with each direction of k weighted by its splitting squared. Rashba's pattern makes up 40% of the spins' squared length, with the same weights.", "Spins at the conduction edge: the band's two branches lie within 1 meV of each other. Near the zone-boundary point k = (0, 0, 1) they have no splitting that is linear in k, or one with a coefficient under 0.05 eV Å. The fit gives about 0.035, which is too small to be resolved here."]}, "run_times": {"this_property": ["r²SCAN single point, 2 runs (5 atoms): 6 s (64 k-points) and 14 s (320 k-points) on 4 vCPUs (Intel Xeon).", "r²SCAN single point with band energies, 2 runs (5 atoms, 64 k-points): 7 s (bands at 33 k-points) and 13 s (bands at 96 k-points) on 4 vCPUs (Intel Xeon).", "r²SCAN+SOC single point with band energies (5 atoms, 64 k-points, with a search for the band edges over many further k-points): 17 s on 16 vCPUs (Intel Xeon).", "Together these used 7.2 vCPU-minutes."]}}